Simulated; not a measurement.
{"molecule": "MoCl2(CO)", "what": "How carbonyldichloromolybdenum ionises, takes up an electron and breaks into ions, in the gas", "formula": "CCl2MoO", "ligands": {"CO": "carbonyl"}, "about": "Each species is calculated as one molecule in vacuum, in its lowest form found. Molecules are chosen to fill series, and some have never been made.", "series": ["The ions of MCl2(CO), in the gas", "The ions of MoCl2L (L neutral), in the gas", "The ions of MoClₙ(CO), in the gas", "The ions of MoCl2(CO)ₙ, in the gas", "Ions by the loss of Cl from MCl2(CO), in the gas", "Ions by the loss of Cl from MoCl2L (L neutral), in the gas", "Ions by the loss of Cl from MoCl2(CO)ₙ, in the gas", "Ions by the loss of CO from MCl2(CO), in the gas", "Ions by the loss of L from MoCl2L (L neutral), in the gas", "Ions by the loss of CO from MoClₙ(CO), in the gas", "Ions by the loss of CO from MoCl2(CO)ₙ, in the gas"], "method": {"program": "PySCF 2.15.1, with density fitting. Our own code converges most of its orbitals, by direct minimisation, moves the atoms, and does some of its sums in a faster order.", "structures": "Relaxed in ωB97X-D3(BJ) and def2-TZVP (def2-SVP on C and H past 12 atoms), with core potentials beyond Kr, and with diffuse s and p functions for an anion. Differences of its forces gave the harmonic vibrations. Hirshfeld's charges and spins rest on spherical, spin-restricted Hartree–Fock atoms in their ground configurations, with fractional fillings.", "search": "A neutral's shapes, conformers and spins were searched with the learned potential OrbMol-v2, and then with DFT. Each ion was relaxed in its likely spins, first in def2-SVP, from the neutral's structure, from forms that the potential proposed and, with up to 8 atoms, from stretched and bent ones. It's the lowest form that any start reached, even if its bonds changed. Other isomers weren't searched for, and may lie lower.", "energies": "Differences of single points on those structures, with all electrons and scalar relativity (X2C), in x2c-TZVPPall with diffuse s, p and d functions (on H, x2c-TZVPall with a diffuse s). Each electronic state is the lowest found in ωB97X-D3(BJ), and the other methods start from it. Open shells are unrestricted, and so is a singlet where that was found to lower it. The main method is ωB97M-V, whose VV10 term is added after convergence, and B2GP-PLYP is a double hybrid. Each species has the spin that is lowest in ωB97M-V, unless all three other functionals put another lower. PBE0, and r²SCAN more so, tend to spread a hole or an extra electron too widely, which makes such ions too stable. An anion counts only if it holds its electron, in ωB97M-V and at its own structure, since the energy of one that doesn't depends on the basis.", "CCSD(T)": "On BHandHLYP's determinant of the same state, in x2c-QZVPPall with diffuse s to f functions (on H, x2c-TZVPPall with diffuse s and p). The empty orbitals are cut to the natural ones with fillings over about 10⁻⁴, and MP2 adds the rest. The valence is correlated, with the outer core of groups 1 to 12 and the filled d shell of groups 13 and 14. It isn't extrapolated to a complete basis.", "shared_terms": "Every method's value includes the same spin–orbit shift, from two-component X2C with Boettger's screening, in a split-valence basis, with 30% exact and 70% non-collinear Slater exchange, whose spin part is scaled where a transition metal's spin would otherwise change. In tests that scaling itself lowered a state by up to 0.14 eV (2% of an ionisation energy), and which states had it isn't recorded. The shift can also miss much of a degenerate level's lowering, which matters most in small radicals of heavy metals. Adiabatic values and thresholds are for 0 K, with the same unscaled zero-point energies. Vertical ones have none. An affinity is positive where the anion lies below the neutral.", "neutrals_whose_search_was_refined_in_PBE0-D3(BJ)_in_dft": ["MoCl2", "CO"]}, "checks_against_measurements": ["On 24 measured vertical ionisation energies of transition metals' compounds (d⁰ and d¹⁰ halides and oxides, metallocenes and two carbonyls), ωB97M-V is off by a mean of 0.22 eV (2.3%), which passes the limit of 5% that was set beforehand, as do its trends. It had no case like this one, so this counts as unchecked.", "On 23 measured adiabatic ionisation energies of transition metals' compounds (small oxides, carbonyls, Cp compounds and three monofluorides), ωB97M-V is off by a mean of 0.22 eV (2.9%), which passes the limit of 5% that was set beforehand, as do its trends. It had no case like this one, so this counts as unchecked.", "On 36 measured adiabatic electron affinities of transition metals' compounds (mostly oxides and carbonyls, with only two halides), ωB97M-V is off by a mean of 0.20 eV (9.8%), which passes the limit of 12% that was set beforehand, as do its trends. It had no case like this one, so this counts as unchecked.", "On 14 measured vertical detachment energies (two thirds of them of metal halides' closed-shell anions), ωB97M-V is off by a mean of 0.13 eV (2.7%), but that is too few to judge. It gave no value for 1 more. Its mean signed error is -2.0%, and its largest is 0.22 eV. Its differences between related molecules are 17% off, and 5 of the 5 that are clearly not zero have the right sign. The other methods' mean errors are PBE0-D3(BJ) 11.1% on 14, r²SCAN-D4 15.0% on 14, B2GP-PLYP-D3(BJ) 5.4% on 14, CCSD(T) 1.2% on 14.", "On 16 measured thresholds of dissociative ionisation (of halomethanes, three hydrides and three carbonyls), ωB97M-V is off by a mean of 0.25 eV (2.1%), which passes the limit of 3% that was set beforehand, as do its trends. It had no case like this one, so this counts as unchecked.", "Vertical affinities and the other thresholds have no check of their own."], "check_of_the_search": "120 of these molecules, of up to 25 atoms, were drawn at random and calculated again from other starts, with twice the search. Of 63 main-group ones, 59 kept their ionisation energies and adiabatic affinity within 0.05 eV (about 0.5% of an ionisation energy), and in 1 a value changed by over 0.2 eV or only one search found the ion. Of 57 with a transition metal, 54 kept their ionisation energies and adiabatic affinity within 0.05 eV (about 0.5% of an ionisation energy), and in none a value changed by over 0.2 eV or only one search found the ion.", "check_in_a_second_code": "Psi4 1.11 repeated ωB97M-V's single points for 56 small molecules drawn at random, from its own first guess and with no search for the electronic state. Of 99 adiabatic ionisation energies and affinities, 88 agree within 0.02 eV (about 0.2% of an ionisation energy, or 1% of an affinity), and 9 differ by over 0.1 eV. In 8 of those Psi4's total energies are the higher, as they would be if it stopped in a higher state. The median difference is 0.3 meV. ", "doubts": ["Some of these results are doubtful; see the notes after them."], "ionisation": {"vertical_ionisation_energy": {"eV": {"ωB97M-V": 8.76, "PBE0-D3(BJ)": 8.73, "r²SCAN-D4": 8.57, "B2GP-PLYP-D3(BJ)": 8.61, "CCSD(T)": 8.64}, "agreement": "They agree on its sign, and span 0.19 eV (2% of ωB97M-V's).", "of_which_eV": {"spin–orbit": -0.01}}, "adiabatic_ionisation_energy": {"eV": {"ωB97M-V": 8.17, "PBE0-D3(BJ)": 8.19, "r²SCAN-D4": 8.14, "B2GP-PLYP-D3(BJ)": 8.08, "CCSD(T)": 8.17}, "agreement": "They agree on its sign, and span 0.11 eV (1% of ωB97M-V's).", "of_which_eV": {"zero-point": 0.02, "spin–orbit": 0.0}}, "the_ion's_relaxation_from_the_neutral's_structure_in_ωB97M-V_eV": -0.61, "the_orbital_that_is_emptied_in_ωB97M-V": {"percent_on": {"Mo 4d": 66, "Cl 3p": 31}, "rms_radius_Å": 1.6, "without_that_electron_it_is_a": "quartet"}}, "attachment": {"vertical_electron_affinity": {"eV": {"ωB97M-V": 2.11, "PBE0-D3(BJ)": 2.13, "r²SCAN-D4": 2.15, "B2GP-PLYP-D3(BJ)": 2.07, "CCSD(T)": 2.22}, "agreement": "They agree on its sign, and span 0.15 eV (7% of ωB97M-V's).", "of_which_eV": {"spin–orbit": 0.0}}, "adiabatic_electron_affinity": {"eV": {"ωB97M-V": 2.39, "PBE0-D3(BJ)": 2.45, "r²SCAN-D4": 2.5, "B2GP-PLYP-D3(BJ)": 2.47, "CCSD(T)": 2.56}, "agreement": "They agree on its sign, and span 0.17 eV (7% of ωB97M-V's).", "of_which_eV": {"zero-point": 0.0, "spin–orbit": 0.0}}, "anion's_vertical_detachment_energy": {"eV": {"ωB97M-V": 2.74, "PBE0-D3(BJ)": 2.74, "r²SCAN-D4": 2.72, "B2GP-PLYP-D3(BJ)": 2.76, "CCSD(T)": 2.86}, "agreement": "They agree on its sign, and span 0.14 eV (5% of ωB97M-V's).", "of_which_eV": {"spin–orbit": 0.0}}, "the_ion's_relaxation_from_the_neutral's_structure_in_ωB97M-V_eV": -0.28, "the_extra_electron's_orbital_in_the_relaxed_anion_in_ωB97M-V": {"percent_on": {"Mo 4d": 63, "C 2p": 18, "O 2p": 16}, "rms_radius_Å": 1.6, "without_that_electron_it_is_a": "quintet"}}, "breaking": {"a_threshold_is": "The least energy that an electron has to bring, for two parts at rest in their lowest forms. An ion can appear later than that, since no barrier or rate of breaking is calculated, and attachment happens only at the molecule's resonances, which aren't calculated either. A negative threshold means that the step gives out energy. To break a bond into neutrals or an ion pair, an electron usually has to excite the molecule first, which can take several eV more than the energy given. Only the breaks that are listed were calculated, and another, such as one within a ligand or the loss of H2 or HX, may need less.", "breaks": [{"parts": [{"species": "MoCl(CO)", "name": "carbonylchloromolybdenum", "spins": {"MoCl(CO)": "sextet", "MoCl(CO)⁺": "quintet", "MoCl(CO)⁻": "quintet"}, "in_ωB97M-V_eV": {"adiabatic ionisation energy": 7.93, "adiabatic electron affinity": 1.29}}, {"species": "Cl", "name": "chlorine atom", "spins": {"Cl": "doublet", "Cl⁺": "triplet", "Cl⁻": "singlet"}, "in_ωB97M-V_eV": {"adiabatic ionisation energy": 12.99, "adiabatic electron affinity": 3.59}}], "thresholds": [{"bond dissociation energy at 0 K": "MoCl2(CO) → MoCl(CO) + Cl", "eV": {"ωB97M-V": 3.59, "PBE0-D3(BJ)": 3.53, "r²SCAN-D4": 3.6, "B2GP-PLYP-D3(BJ)": 3.55, "CCSD(T)": 3.48}, "agreement": "They agree on its sign, and span 0.12 eV (3% of ωB97M-V's).", "of_which_eV": {"zero-point": -0.03, "spin–orbit": -0.03}}, {"dissociative ionisation": "e⁻ + MoCl2(CO) → MoCl(CO)⁺ + Cl + 2 e⁻", "eV": {"ωB97M-V": 11.52, "PBE0-D3(BJ)": 11.61, "r²SCAN-D4": 11.76, "B2GP-PLYP-D3(BJ)": 11.53, "CCSD(T)": 11.53}, "agreement": "They agree on its sign, and span 0.24 eV (2% of ωB97M-V's).", "of_which_eV": {"zero-point": -0.02, "spin–orbit": -0.04}, "dissociation_energy_of_MoCl2(CO)⁺_into_these_in_ωB97M-V_eV": 3.34}, {"dissociative ionisation": "e⁻ + MoCl2(CO) → MoCl(CO) + Cl⁺ + 2 e⁻", "eV": {"ωB97M-V": 16.57, "PBE0-D3(BJ)": 16.51, "r²SCAN-D4": 16.62, "B2GP-PLYP-D3(BJ)": 16.44, "CCSD(T)": 16.38}, "agreement": "They agree on its sign, and span 0.24 eV (1% of ωB97M-V's).", "of_which_eV": {"zero-point": -0.03, "spin–orbit": -0.01}, "dissociation_energy_of_MoCl2(CO)⁺_into_these_in_ωB97M-V_eV": 8.4}, {"dissociative attachment": "e⁻ + MoCl2(CO) → MoCl(CO)⁻ + Cl", "eV": {"ωB97M-V": 2.29, "PBE0-D3(BJ)": 2.1, "r²SCAN-D4": 2.12, "B2GP-PLYP-D3(BJ)": 2.24, "CCSD(T)": 2.01}, "agreement": "They agree on its sign, and span 0.28 eV (12% of ωB97M-V's).", "of_which_eV": {"zero-point": -0.04, "spin–orbit": -0.04}, "dissociation_energy_of_MoCl2(CO)⁻_into_these_in_ωB97M-V_eV": 4.69}, {"dissociative attachment": "e⁻ + MoCl2(CO) → MoCl(CO) + Cl⁻", "eV": {"ωB97M-V": 0.0, "PBE0-D3(BJ)": 0.01, "r²SCAN-D4": 0.03, "B2GP-PLYP-D3(BJ)": 0.05, "CCSD(T)": -0.04}, "agreement": "They leave its sign open, as one is within 0.05 eV of zero, and span 0.09 eV.", "of_which_eV": {"zero-point": -0.03, "spin–orbit": 0.01}, "dissociation_energy_of_MoCl2(CO)⁻_into_these_in_ωB97M-V_eV": 2.39}, {"ion pair": "e⁻ + MoCl2(CO) → MoCl(CO)⁺ + Cl⁻ + e⁻", "eV": {"ωB97M-V": 7.93, "PBE0-D3(BJ)": 8.09, "r²SCAN-D4": 8.19, "B2GP-PLYP-D3(BJ)": 8.02, "CCSD(T)": 8.01}, "agreement": "They agree on its sign, and span 0.26 eV (3% of ωB97M-V's).", "of_which_eV": {"zero-point": -0.02, "spin–orbit": 0.0}}]}, {"parts": [{"species": "MoCl2", "name": "molybdenum dichloride", "spins": {"MoCl2": "quintet", "MoCl2⁺": "quartet", "MoCl2⁻": "sextet"}, "in_ωB97M-V_eV": {"adiabatic ionisation energy": 8.69, "adiabatic electron affinity": 2.35}}, {"species": "CO", "name": "carbon monoxide", "spins": {"CO": "singlet", "CO⁺": "doublet"}, "in_ωB97M-V_eV": {"adiabatic ionisation energy": 14.21}, "notes": ["No form of CO⁻ was found that holds its electron and lies less than 1 eV above CO, in ωB97X-D3(BJ) and without zero-point energy."]}], "thresholds": [{"bond dissociation energy at 0 K": "MoCl2(CO) → MoCl2 + CO", "eV": {"ωB97M-V": 0.98, "PBE0-D3(BJ)": 1.21, "r²SCAN-D4": 1.31, "B2GP-PLYP-D3(BJ)": 1.08, "CCSD(T)": 0.97}, "agreement": "They agree on its sign, and span 0.34 eV (35% of ωB97M-V's).", "of_which_eV": {"zero-point": -0.06, "spin–orbit": 0.0}}, {"dissociative ionisation": "e⁻ + MoCl2(CO) → MoCl2⁺ + CO + 2 e⁻", "eV": {"ωB97M-V": 9.67, "PBE0-D3(BJ)": 9.85, "r²SCAN-D4": 9.83, "B2GP-PLYP-D3(BJ)": 9.64, "CCSD(T)": 9.59}, "agreement": "They agree on its sign, and span 0.26 eV (3% of ωB97M-V's).", "of_which_eV": {"zero-point": -0.05, "spin–orbit": -0.01}, "dissociation_energy_of_MoCl2(CO)⁺_into_these_in_ωB97M-V_eV": 1.5}, {"dissociative ionisation": "e⁻ + MoCl2(CO) → MoCl2 + CO⁺ + 2 e⁻", "eV": {"ωB97M-V": 15.19, "PBE0-D3(BJ)": 15.19, "r²SCAN-D4": 15.14, "B2GP-PLYP-D3(BJ)": 15.1, "CCSD(T)": 14.97}, "agreement": "They agree on its sign, and span 0.22 eV (1% of ωB97M-V's).", "of_which_eV": {"zero-point": -0.06, "spin–orbit": 0.0}, "dissociation_energy_of_MoCl2(CO)⁺_into_these_in_ωB97M-V_eV": 7.02}, {"dissociative attachment": "e⁻ + MoCl2(CO) → MoCl2⁻ + CO", "eV": {"ωB97M-V": -1.38, "PBE0-D3(BJ)": -1.17, "r²SCAN-D4": -1.03, "B2GP-PLYP-D3(BJ)": -1.28, "CCSD(T)": -1.48}, "agreement": "They agree on its sign, and span 0.45 eV (33% of ωB97M-V's).", "of_which_eV": {"zero-point": -0.07, "spin–orbit": 0.0}, "dissociation_energy_of_MoCl2(CO)⁻_into_these_in_ωB97M-V_eV": 1.02}, {"ion pair": "e⁻ + MoCl2(CO) → MoCl2⁻ + CO⁺ + e⁻", "eV": {"ωB97M-V": 12.84, "PBE0-D3(BJ)": 12.81, "r²SCAN-D4": 12.8, "B2GP-PLYP-D3(BJ)": 12.74, "CCSD(T)": 12.52}, "agreement": "They agree on its sign, and span 0.32 eV (2% of ωB97M-V's).", "of_which_eV": {"zero-point": -0.07, "spin–orbit": 0.0}}]}], "notes": ["In ωB97M-V the lowest dissociative ionisation here is e⁻ + MoCl2(CO) → MoCl2⁺ + CO + 2 e⁻, at 9.67 eV. It's the lowest in the other methods too.", "In ωB97M-V the lowest dissociative attachment here is e⁻ + MoCl2(CO) → MoCl2⁻ + CO, at -1.38 eV. It's the lowest in the other methods too."]}, "structures": [{"species": "MoCl2(CO)", "spin": "quintet", "⟨S²⟩_in_ωB97M-V": 6.01, "spins_relaxed": ["singlet", "triplet", "quintet"], "electronic_energies_of_other_low_spins_over_this_one_eV": {"triplet": {"ωB97M-V": 0.1, "PBE0-D3(BJ)": 0.09, "r²SCAN-D4": 0.0, "B2GP-PLYP-D3(BJ)": -0.05}, "singlet": {"ωB97M-V": 0.3, "PBE0-D3(BJ)": 0.3, "r²SCAN-D4": 0.22, "B2GP-PLYP-D3(BJ)": 0.15, "note": "This is a mixture of spins (⟨S²⟩ is 1.00 in ωB97M-V), so the pure singlet's gap may differ much."}}, "starts_relaxed": {"by the learned potential": 102, "by DFT": 16}, "in_ωB97X-D3(BJ)": {"parts": [{"part": "Mo", "count": 1, "Hirshfeld_charge_e": 0.52, "Hirshfeld_spin": 3.21}, {"part": "Cl", "count": 2, "distances_Å": {"Mo–Cl": 2.303}, "Hirshfeld_charge_e": -0.28, "Hirshfeld_spin": 0.17}, {"part": "CO", "count": 1, "distances_Å": {"Mo–C": 2.045}, "Hirshfeld_charge_e": 0.04, "Hirshfeld_spin": 0.43}], "angles_degrees": {"C–Mo–Cl": [108, 110], "Cl–Mo–Cl": [142]}, "zero_point_energy_eV": 0.258, "harmonic_wavenumbers_cm⁻¹": "22 70 83 313 337 341 412 431 2156", "atoms_Å": "Mo 0.000 0.000 0.000; Cl 1.302 -1.872 -0.327; Cl -0.704 1.457 1.640; C -0.814 0.622 -1.770; O -1.258 0.969 -2.752"}}, {"species": "MoCl2(CO)⁺", "spin": "quartet", "⟨S²⟩_in_ωB97M-V": 3.77, "spins_relaxed": ["doublet", "quartet", "sextet"], "electronic_energies_of_other_low_spins_over_this_one_eV": {"doublet": {"ωB97M-V": 0.35, "PBE0-D3(BJ)": 0.33, "r²SCAN-D4": 0.26, "B2GP-PLYP-D3(BJ)": 0.34, "note": "This is a mixture of spins (⟨S²⟩ is 1.16 in ωB97M-V), so the pure doublet's gap may differ much."}}, "starts_relaxed": {"by the learned potential": 54, "by DFT": 17}, "in_ωB97X-D3(BJ)": {"parts": [{"part": "Mo", "count": 1, "Hirshfeld_charge_e": 0.82, "Hirshfeld_spin": 2.47}, {"part": "Cl", "count": 2, "distances_Å": {"Mo–Cl": 2.19}, "Hirshfeld_charge_e": -0.03, "Hirshfeld_spin": 0.18}, {"part": "CO", "count": 1, "distances_Å": {"Mo–C": 2.118}, "Hirshfeld_charge_e": 0.25, "Hirshfeld_spin": 0.18}], "angles_degrees": {"C–Mo–Cl": [100], "Cl–Mo–Cl": [122]}, "zero_point_energy_eV": 0.279, "harmonic_wavenumbers_cm⁻¹": "62 72 91 320 339 343 463 493 2312", "atoms_Å": "Mo 0.000 0.000 0.000; Cl 0.366 -2.151 -0.184; Cl -1.410 0.802 1.471; C -1.114 0.324 -1.772; O -1.748 0.452 -2.681"}}, {"species": "MoCl2(CO)⁻", "spin": "quartet", "⟨S²⟩_in_ωB97M-V": 3.79, "spins_relaxed": ["doublet", "quartet", "sextet"], "electronic_energies_of_other_low_spins_over_this_one_eV": {"doublet": {"ωB97M-V": 0.22, "PBE0-D3(BJ)": 0.24, "r²SCAN-D4": 0.21, "B2GP-PLYP-D3(BJ)": 0.02}}, "starts_relaxed": {"by the learned potential": 54, "by DFT": 21}, "in_ωB97X-D3(BJ)": {"parts": [{"part": "Mo", "count": 1, "Hirshfeld_charge_e": 0.21, "Hirshfeld_spin": 2.55}, {"part": "Cl", "count": 2, "distances_Å": {"Mo–Cl": 2.378}, "Hirshfeld_charge_e": -0.42, "Hirshfeld_spin": 0.13}, {"part": "CO", "count": 1, "distances_Å": {"Mo–C": 1.903}, "Hirshfeld_charge_e": -0.38, "Hirshfeld_spin": 0.2}], "angles_degrees": {"C–Mo–Cl": [110], "Cl–Mo–Cl": [140]}, "zero_point_energy_eV": 0.254, "harmonic_wavenumbers_cm⁻¹": "63 78 89 300 338 389 416 534 1896", "atoms_Å": "Mo 0.000 0.000 0.000; Cl 1.345 -1.939 -0.285; Cl -0.746 1.471 1.713; C -0.707 0.546 -1.680; O -1.144 0.883 -2.717"}}], "notes_on_the_results": {"doubts": ["The methods disagree on the spin of MoCl2(CO): the triplet is lower in B2GP-PLYP-D3(BJ), by up to 0.05 eV. The relaxed MoCl2(CO) is taken as the quintet in every method.", "In the reference determinant of B2GP-PLYP-D3(BJ), MoCl2(CO)⁻ at the neutral's structure is a mixture of spins (⟨S²⟩ is 4.08, against 3.75 for a pure quartet), which makes B2GP-PLYP-D3(BJ) less sure."]}, "run_times": ["search over shapes, conformers and spins, with the learned potential OrbMol-v2, 2 runs (4 to 5 atoms): 36 to 60 s each on 4 vCPUs (AMD EPYC).", "ωB97X-D3(BJ) relaxations of a neutral species, with its vibrations, and its single points in four functionals and with spin–orbit coupling, and its ions at that structure, its Hartree–Fock orbitals and its dipole in small fields, in PySCF, 5 runs (1 to 5 atoms): 20 to 2,006 s each on 4 vCPUs (AMD EPYC).", "CCSD(T) in a quadruple-zeta basis, in PySCF, 6 runs (5 atoms): 793 to 1,391 s each on 16 vCPUs (AMD EPYC, Intel Xeon).", "search over the ions' shapes, conformers and spins, with the learned potential OrbMol-v2, 3 runs (3 to 5 atoms): 19 to 53 s each on 4 vCPUs (AMD EPYC).", "ωB97X-D3(BJ) relaxations of a cation, with its vibrations, and its single points in four functionals and with spin–orbit coupling, in PySCF, 5 runs (1 to 5 atoms): 14 to 1,378 s each on 4 vCPUs (AMD EPYC, Intel Xeon).", "ωB97X-D3(BJ) relaxations of an anion, with its vibrations, and its single points in four functionals and with spin–orbit coupling, in PySCF, 4 runs (1 to 5 atoms): 13 to 1,876 s each on 4 vCPUs (AMD EPYC, Intel Xeon).", "CCSD(T) in a quadruple-zeta basis, in PySCF, 12 runs (3 to 4 atoms): 232 to 1,026 s each on 8 vCPUs (AMD EPYC, Intel Xeon).", "CCSD(T) in a quadruple-zeta basis, in PySCF, 5 runs (1 to 2 atoms): 6 to 11 s each on 4 vCPUs (AMD EPYC).", "ωB97X-D3(BJ) relaxations of an anion, in PySCF (2 atoms): 14 s on 4 vCPUs (AMD EPYC)."]}